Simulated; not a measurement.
{"formula": "HgCd2Te3", "space_group": "Cc", "property": "refractive index and optical absorption", "method": {"name": "r²SCAN with spin–orbit coupling, by independent particles, with the shift that would give HSE06's gap without the coupling, and without excitons, local fields or phonons", "program": "dft", "known_error": "In our tests it missed 15 measured gaps of compounds of Tl, Pb or Bi by 0.4 eV on average, mostly too low, and eight refractive indices were 4% too high."}, "notes": ["Each transition is smeared by 0.1 eV, which limits how well an onset is placed.", "The onsets share the error of HSE06's gap. In our tests on 150 semiconductors to which it gave 1 to 4 eV, HSE06 missed the measured gap by 0.3 eV on average, and was up to about 1 eV too narrow in ionic ones.", "The remaining notes are on the crystal's structure and ground state.", "The ground state's two gaps alone don't show whether spin–orbit coupling has inverted the bands.", "Without spin–orbit coupling, a narrow gap in r²SCAN+rVV10 of a compound of Sb, Te, Hg or Tl can be too wide as well as too narrow.", "With spin–orbit coupling a gap in r²SCAN+rVV10 is usually too narrow, unless the bands are inverted, so it needn't be nearer the real one than the gap without."], "caution": "Some of these results are doubtful; see the notes after them.", "structure": {"cell": {"a": 7.985, "b": 13.828, "c": 7.989, "beta": 109.52}, "sites": [["Hg", "4a", 0, 0.0832, 0], ["Cd", "4a", -0.0007, 0.4168, 0.0005], ["Cd", "4a", 0.0006, 0.25, 0.5005], ["Te", "4a", 0.3744, 0.4164, 0.1247], ["Te", "4a", 0.3751, 0.2497, 0.6261], ["Te", "4a", 0.3759, 0.0835, 0.126]], "relaxed_in": "r²SCAN+rVV10", "starting_structure": "a calculated one from the Alexandria database"}, "values": {"refractive_index_at_long_wavelengths": 3.07, "electronic_permittivity": 9.44, "refractive_index_at_589_nm": 3.18, "refractive_index_at_589_nm_by_polarisation": {"along a": 3.07, "along b": 3.21, "perpendicular to the ab plane": 3.26}, "birefringence_at_long_wavelengths": 0.015, "birefringence_at_589_nm": 0.186, "abbe_number": null, "onset_of_direct_absorption_at_1_per_μm_eV": 0.76, "onset_above_band_gap_eV": 0.0, "onset_of_direct_absorption_at_10_per_μm_eV": 1.91, "direct_absorption_at_589_nm_per_μm": 5.6, "efficiency_of_an_ideal_solar_cell_0.5_μm_thick_by_direct_absorption_percent": 20.8}, "ground_state": {"method": "r²SCAN+rVV10", "program": "dft", "energy_above_hull_meV_per_atom": 4, "magnetic_order": "none"}, "notes_on_the_results": {"notes": ["Every transition is moved up by 0.38 eV, which without the coupling would make the least direct gap 1.01 eV, as in HSE06. The coupling narrows r²SCAN's least direct gap by 0.25 eV, to 0.38 eV, which the shift makes 0.76 eV. It narrows r²SCAN's band gap by 0.25 eV, and the same change turns the 1.01 eV in HSE06 into 0.76 eV.", "The absorption at 589 nm is rough: near that height above the edge, a sum on this k-mesh without the coupling is up to 20% off the converged absorption. The absorption that is given below without the coupling is the converged one.", "Up to 8 eV, the mean ε₂, smoothed, has peaks of 2.8 at 1.9 eV, 8.2 at 3.0 eV, 12 at 5.2 eV and 8.5 at 6.4 eV.", "Light of 589 nm lies above the direct gap, so the index there is the real part of a complex one, which we haven't tested and which can change fast with the wavelength. The mean index rises by 0.0649 from 656 to 486 nm, for an Abbe number of 33.8, which doesn't count, since the crystal absorbs at or near those wavelengths.", "Sunlight (AM1.5G) offers 57.0 mA/cm² above the band gap of 0.76 eV, of which a film 500 nm thick on a mirror, with no reflection at its front, absorbs 47.5. With only the radiative loss of a perfect absorber with that gap, a film's efficiency would be 20.8%.", "Without the coupling, by the same functional and shift, absorption would reach 1 per μm at 1.01 eV, which is at its band gap of 1.01 eV; at 589 nm the absorption would be 8.2 per μm and the index 3.34; a film's efficiency would be 26.2%."]}, "run_times": {"this_property": ["r²SCAN single point, 2 runs (12 atoms): 17 s (3×3×3 k-mesh) and 41 s (96 k-points) on 4 vCPUs (AMD EPYC).", "r²SCAN single point with band energies (12 atoms, 63 k-points, bands at 84 k-points): 27 s on 16 vCPUs (AMD EPYC).", "r²SCAN single point with band energies (12 atoms, 63 k-points, bands at 5 k-points): 38 s on 4 vCPUs (AMD EPYC).", "HSE06 single point with band energies (12 atoms, 36 k-points, bands at 1 k-point): 61 s on 32 vCPUs (AMD EPYC).", "r²SCAN+SOC single point with band energies (12 atoms, 32 k-points, with a search for the band edges over many further k-points): 43 s on 16 vCPUs (AMD EPYC).", "r²SCAN+SOC single point with independent-particle optics (12 atoms, 63 k-points, 504-point k-mesh for the optics, 144 empty bands): 1.8 h on 16 vCPUs (AMD EPYC).", "r²SCAN single point with independent-particle optics (12 atoms, 63 k-points, 504-point k-mesh for the optics, 72 empty bands): 4.4 min on 16 vCPUs (AMD EPYC).", "r²SCAN single point with independent-particle optics (12 atoms, 84 k-points, 72 empty bands): 45 min on 4 vCPUs (AMD EPYC).", "Together these used 33 vCPU-hours."]}}